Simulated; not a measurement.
{"formula": "CsNp2F8", "space_group": "C2/m", "property": "magnetic ordering temperature, exchange couplings and magnons", "method": {"name": "r²SCAN linear response, with a classical Monte Carlo", "program": "The DFT code and UppASD 6.0.2", "known_error": "Our tests had too few crystals with such spins to give its error, but a weak ferromagnet's temperature can be over ten times too high."}, "notes": ["These values belong to the calculated collinear order, which may well not be the real one, and another order would have others.", "The spins are turned slightly, with all the electrons free to relax, and the energy is mapped on E = −Σ J e·e over pairs of unit vectors, so a positive J favours parallel spins.", "The response is on a k-mesh of 528 points, with 122 empty bands and a smearing of 0.1 eV.", "The response leaves out the U with which the crystal was relaxed.", "The Curie–Weiss temperature is much rougher than an ordering temperature, and can have the wrong sign where couplings compete.", "The remaining notes are on the crystal's structure and ground state.", "The ground state's moments on neptunium are the spins alone, without the orbital moments that spin–orbit coupling brings. The real moments on neptunium, and their order, may be quite different, or they may vanish.", "r²SCAN+U can choose the wrong magnetic order, or give one to a crystal that really has none."], "caution": "Some of these results are doubtful; see the notes after them.", "values": {"curie_temperature_K": null}, "structure": {"cell": {"a": 7.266, "b": 11.243, "c": 4.523, "beta": 98.07}, "sites": [["Cs", "2a", 0, 0, 0], ["Np", "4h", 0, 0.3242, 0.5], ["F", "4g", 0, 0.2751, 0], ["F", "4i", 0.4064, 0, 0.2458], ["F", "8j", 0.1894, 0.1508, 0.5647]], "relaxed_in": "r²SCAN+U (U = 1 eV on Np)", "starting_structure": "a calculated one from the Alexandria database"}, "ground_state": {"method": "r²SCAN+U", "program": "dft", "energy_above_hull_meV_per_atom": 12, "magnetic_order": "ferromagnetic", "kind_of_order_is_decided_in_this_method": false}, "notes_on_the_results": {"notes": ["Because of the f moments of Np, none of the figures below is given as a value.", "An oxide or a halide without a gap is often a false metal, whose couplings can be far from the real crystal's.", "In this calculation it is a metal. Its spins are Np 3.50 μB, with what they induce around them. Spin–orbit coupling is left out, and the functional describes the f moments of Np badly, so what follows may be far from the truth.", "The chief couplings in meV, each with the first atom's number of such neighbours: Np–Np +1.28 (1 at 3.95 Å), +2.75 (1 at 4.00 Å), +1.40 (1 at 4.00 Å), +1.29 (2 at 4.52 Å).", "All of one atom's couplings add up to: Np +8.12 meV. The model fades them out between 7 and 14 Å, and each sum is of the faded ones, though the chief couplings are given whole. Pairs that the crystal's symmetry relates have different couplings in this order, which no Heisenberg model on a rigid lattice would give. The couplings are therefore averaged for all but the magnons, and then add up to: Np +8.12 meV.", "In the model this order is stable against every small turn, so no spiral, canting or other order lies lower.", "In a classical Monte Carlo (UppASD) it orders at 21 K, against 31 K in mean field. The Curie–Weiss temperature is +31 K.", "Magnons, by UppASD's linear spin-wave theory without anisotropy: their band is 9.2 meV wide, and the stiffness D of ħω = Dq² is 13 meV Å², the geometric mean of three principal values that run from 8.9 to 17. That is an exchange stiffness A of 0.20 pJ/m. The higher magnons would be broadened by the electrons' spin flips.", "The remaining notes are on the crystal's structure and ground state.", "The magnetic order is undecided, since the lowest states are too close to rank with confidence.", "An order of the f orbitals strains the crystal by up to 0.2% and shifts atoms by up to 0.02 Å, which is averaged out in the structure that is given.", "The ground state's Fermi level lies about 0.1 eV above a gap of about 0.9 eV, with 1 electron between them for every 11 atoms, and about 0.1 eV below a gap of about 1.5 eV, with 1 hole between them for every 11 atoms.", "The crystal comes out as a metal with its U, which suits insulators: a U favours moments, and an order of charges or orbitals that would open a gap can be missed."]}, "run_times": {"this_property": ["r²SCAN single point (11 atoms, 96 k-points, spin-polarised, light settings): 16 s on 16 vCPUs (Intel Xeon).", "r²SCAN single point with exchange couplings (11 atoms, 528 k-points, spin-polarised): 33 min on 16 vCPUs (Intel Xeon).", "UppASD, classical Heisenberg Monte Carlo temperature scan with the model's ground state and spin waves (2 spins and 122 couplings per cell, supercells of some thousands of spins): 14 s on 16 vCPUs (Intel Xeon).", "Together these used 9.0 vCPU-hours."]}}